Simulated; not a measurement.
{"formula": "CoNiAs", "space_group": "P4/nmm", "property": "relaxed structure and formation energy", "method": {"name": "r²SCAN", "program": "dft", "known_error": "On compounds other than oxides and halides in our tests, it missed measured formation enthalpies by 0.06 eV per atom and volumes by 1.6% on average. Its competing phases and elements may have used any of our builds. Put on one zero, their energies agreed within 0.13 meV per atom in nine of ten, but about one magnetic run in fifty ended in another state."}, "notes": ["A learned potential took the relaxation's first steps, and DFT finished it. No distortion of lower symmetry was looked for, except any that an order of spins or orbitals brings, so the crystal may be unstable against one.", "The hull is built from a list of measured and predicted phases of these elements, in the same method. Most of those were relaxed by a learned potential and then loosely by DFT, which in a few left the potential's cell as it was.", "In our tests the cohesive energies of 22 transition metals missed by 0.4 eV per atom on average, and a compound carries its elements' errors in proportion.", "The states at the Fermi level are averaged over about 0.1 eV.", "r²SCAN puts the magnetic metals Cr, Fe and Co too low in energy beside many of their compounds, so one that has been made can seem unstable, most of all where that element is among its competing phases. In our tests, the formation energies of CoSb, Co₂P, Zr₂Co, HfCo₂, FeGe, FeSi and Cr₃Si lay about 0.1 to 0.2 eV per atom above measured ones, but those of Pt's alloys with Cr or Fe (CrPt₃, FePt, FePt₃ and Fe₃Pt) lay about as far below."], "caution": "Some of these results are doubtful; see the notes after them.", "values": {"formation_energy_eV_per_atom": -0.144, "energy_above_hull_meV_per_atom": 72, "cohesive_energy_eV_per_atom": 4.23, "band_gap_eV": 0.0, "states_at_fermi_level_per_eV_per_atom": 0.25, "unenhanced_sommerfeld_coefficient_mJ_per_K2_per_mol_of_atoms": 0.59, "density_g_per_cm3": 8.76, "volume_Å3_per_atom": 12.17, "magnetic_order": "none", "dimensions_of_bonding": 3, "is_polar": false, "nearest_neighbours_Å": {"Ni–As": 2.27, "Co–As": 2.31}, "neighbours": {"Co": "4 As at 2.31 Å, 4 Co at 2.52 Å and 4 Ni at 2.68 Å [CoAs₄ tetrahedron, angles 101 to 114°]", "Ni": "5 As (1 at 2.27 and 4 at 2.58 Å) and 4 Co at 2.68 Å", "As": "5 Ni (1 at 2.27 and 4 at 2.58 Å) and 4 Co at 2.31 Å"}, "shortest_distances_of_other_pairs_Å": {"Ni–Ni": 3.07}, "lowest_mixture_of_other_formulas": [{"formula": "Ni11As8", "space_group": "P4_12_12", "share_of_atoms": 0.576, "formation_energy_eV_per_atom": -0.309, "structure_is_from": "the Materials Project"}, {"formula": "Co", "share_of_atoms": 0.288}, {"formula": "CoAs2", "space_group": "P2_1/c", "share_of_atoms": 0.136, "formation_energy_eV_per_atom": -0.277, "structure_is_from": "the Materials Project"}], "energy_above_that_mixture_meV_per_atom": 72}, "structure": {"origin_choice": 2, "cell": {"a": 3.569, "c": 5.731}, "sites": [["Co", "2a", 0.75, 0.25, 0], ["Ni", "2c", 0.25, 0.25, 0.3479], ["As", "2c", 0.25, 0.25, 0.744]], "relaxed_in": "r²SCAN", "before_relaxation": {"source": "a calculated one from the Open Quantum Materials Database", "space_group": "P4/nmm", "origin_choice": 2, "cell": {"a": 3.596, "c": 5.786}, "sites": [["Co", "2a", 0.75, 0.25, 0], ["Ni", "2c", 0.25, 0.25, 0.348], ["As", "2c", 0.25, 0.25, 0.744]]}}, "notes_on_the_results": {"notes": ["In a separate calculation of its elastic constants at 0 K, a strain lowered the structure's energy, so it came out mechanically unstable. These values are for it undistorted.", "Through its 4 As, Co shares edges with 4 Co and 4 Ni, and corners with 4 Co (Co–As–Co 101°) and 12 Ni. Through its 5 As, Ni shares edges with 4 Co and 8 Ni, and corners with 12 Co and 4 Ni (Ni–As–Ni 156°).", "The formation energy is relative to ferromagnetic fcc Co (lower in r²SCAN than its usual form), ferromagnetic fcc Ni and black As (not its usual form).", "Another structure of this formula, one built by analogy with a form of MnCoAs, in space group Pnma, lies 14 meV per atom above the crystal.", "The relaxed crystal is itself among the listed phases, one from OQMD.", "No lower state came from starting with parallel or opposed spins.", "Its electrons could fill whole bands, but these overlap the next by at least 1.09 eV."]}, "run_times": {"relaxation_and_ground_state": ["The learned potential PET-OMat, first guess at the structure, which DFT may not use (6 atoms): 12 s on 4 vCPUs (AMD EPYC).", "r²SCAN single point, 10 runs: from 3 s (6 atoms, 400 k-points, light settings) to 19 s (12 atoms, 200 k-points, spin-polarised, light settings) on 4 vCPUs (AMD EPYC), summing to 1.8 min.", "r²SCAN relaxation (6 atoms, 512 k-points, 6 steps): 8 s on 4 vCPUs (AMD EPYC).", "r²SCAN single point with band energies (6 atoms, 640 k-points, bands at 260 k-points): 10 s on 4 vCPUs (AMD EPYC).", "Together these used 9.3 vCPU-minutes."]}}